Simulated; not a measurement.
{"formula": "VFeAl12", "space_group": "Amm2", "property": "magnetic moments under pressure", "method": {"name": "r²SCAN, from cells of slightly less and more volume with the shape and atoms relaxed, at 0 K", "program": "dft", "known_error": "In our tests of r²SCAN on three strongly magnetic metals, the net moment's fall with pressure was within 12% of the measured one in two of them, but three times too small in YFe₂, and in 29 crystals whose d ln m/d ln V was 1 or more, another meta-GGA found no magnetic order in half, and typically differed by a factor of two in the rest."}, "notes": ["The remaining notes are on the crystal's structure and ground state.", "r²SCAN puts the magnetic metals Cr, Fe and Co too low in energy beside many of their compounds, so one that has been made can seem unstable, most of all where that element is among its competing phases."], "caution": "The crystal's structure or ground state is in some doubt; see the notes after the results.", "structure": {"cell": {"a": 8.859, "b": 7.549, "c": 6.461}, "sites": [["V", "2a", 0, 0, 0], ["Fe", "2b", 0.5, 0, 0.0814], ["Al", "4c", 0.1517, 0, 0.6736], ["Al", "4c", 0.3512, 0, 0.3917], ["Al", "4d", 0, 0.1877, 0.3246], ["Al", "4e", 0.5, 0.1821, 0.7496], ["Al", "8f", 0.2566, 0.1731, 0.033]], "relaxed_in": "r²SCAN", "starting_structure": "a guess, made by putting other elements into another crystal's structure, and relaxing or resizing it with learned potentials"}, "values": {"log_moment_slope_with_log_volume": 11.6, "hydrostatic_bulk_modulus_GPa": 105}, "ground_state": {"method": "r²SCAN", "program": "dft", "energy_above_hull_meV_per_atom": 67, "magnetic_order": "antiferromagnetic"}, "notes_on_the_results": {"notes": ["With 2% less and more volume (steps of 0.02 in ln V), and the shape and atoms relaxed, in the same magnetic order, the pressure changes by +2.19 and −2.00 GPa, which is a bulk modulus of 105 GPa. Each 1% of volume changes a by 0.37%, b by 0.32% and c by 0.31%.", "The integral of the spin density's size, which is 0.07 μB per atom, changes by −20.64% when squeezed and by +25.90% when stretched, so d ln m/d ln V is 11.63.", "The remaining notes are on the crystal's structure and ground state.", "DFT often gives a metal weak moments that the real one lacks, so this one's may not be real."]}, "run_times": {"this_property": ["r²SCAN relaxation in a fixed cell, 6 runs (28 atoms, 240 k-points, spin-polarised): from 59 s (3 steps) to 2.6 min (5 steps) on 16 vCPUs, summing to 10 min."]}}